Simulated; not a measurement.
{"formula": "Bi2FeO6", "space_group": "P4_2/mnm", "property": "a calculation that gave no result", "of": {"calculation": "a search for hops in a learned potential", "settings": {"ion": "O", "by": "interstitial"}}, "method": {"name": "a search for hops in a learned potential, for the crystal as relaxed in r²SCAN+U (U = 2.5 eV on Fe)", "program": "UPET 0.3.1, and the DFT code"}, "notes": ["The remaining notes are on the crystal's structure and ground state.", "r²SCAN+U can choose the wrong magnetic order, or give one to a crystal that really has none."], "caution": "The crystal's structure or ground state is in some doubt; see the notes after the results.", "structure": {"cell": {"a": 4.876, "c": 9.916}, "sites": [["Bi", "4e", 0, 0, 0.3335], ["Fe", "2a", 0, 0, 0], ["O", "4f", 0.2962, 0.2962, 0], ["O", "8j", 0.3122, 0.3122, 0.3415]], "relaxed_in": "r²SCAN+U (U = 2.5 eV on Fe)", "starting_structure": "a guess, made by putting other elements into another crystal's structure, and relaxing or resizing it with learned potentials"}, "ground_state": {"method": "r²SCAN+U", "program": "dft", "energy_above_hull_meV_per_atom": 65, "magnetic_order": "ferromagnetic"}, "notes_on_the_results": {"notes": ["No barrier is given for interstitial O, since the search in the learned potential failed to reach the saddle of a hop that may decide the barrier. So DFT had no sound path to calculate. The search ran in the learned potential PET-OMat, in a supercell of 72 atoms that repeats every 9.8 Å, with the crystal's lattice held. The interstitial and its saddles were then relaxed again in a cell of 288 atoms (17.0 Å), whose energies are given. The interstitial can rest in several forms. Form A is at (0.00, 0.50, 0.25), with 4 Bi at 2.38 Å, 4 Fe at 3.55 Å, 4 O at 2.55 Å and 4 more O at 3.00 Å. Form B, which is 0.04 eV higher, is at (0.20, 0.43, 0.30), with 2 Bi at 2.16 to 2.45 Å and 1 O at 1.47 Å. Form C, which is 0.13 eV higher, is at (0.17, 0.34, 0.04), with 1 Fe at 1.99 Å and 1 O at 1.45 Å. Energies are counted from the interstitial's lowest form. The interstitial's lowest hops are one from form A to form A, in which 2 atoms move together, by 1.99 and 1.99 Å, with its saddle at 0.21 eV; one from form B to form B, in which 2 atoms move together, by 0.91 and 0.91 Å, at 0.37 eV; one from form C to form C, of 0.75 Å, at 0.41 eV; one from form C to form C, of 2.94 Å, at 0.68 eV; one from form A to form B, in which 2 atoms move, but not in step, by 2.62 and 1.99 Å, at 0.74 eV. Of 40 candidate hops, 13 were followed to a saddle. The search dropped 6 of the 40 beforehand, for lying over about 5 eV halfway or for sliding to another resting place. As the potential relaxes them, without DFT, the hops that it followed to a saddle cross the crystal in the ab plane at 0.21 eV, which is at best an upper limit. That figure doesn't count as a value. Halfway along, and roughly relaxed by the potential in the smaller cell, 2 hops whose saddles weren't reached lie at 0.10 eV and 0.31 eV. The search broke down there, so that is no result. Their bands had their highest images at 0.75 eV and 1.00 eV when given up, which is no result either. Every barrier, place, length and energy here, but the perfect crystal's, comes from structures that the learned potential relaxed and DFT didn't. Fixed settings of the search for hops, unless a run says otherwise: BFGS relaxes the defect's forms to 0.015 eV/Å or for 150 steps, whichever comes first. Each hop is first relaxed halfway along, in up to 5 of the roomiest ways past the atoms in between. Only hops that may bear on a barrier, and a few more, get a band, by one of those ways. Another way gets one only if its middle lies below that band's top, so a lower way can be missed. A band starts with 5 to 9 images between its ends, and has springs of 1 eV/Å² and the improved tangent. FIRE moves it to 0.3 eV/Å or for 25 steps, and then, with its top image climbing and looser limits for the others, to 0.04 eV/Å or for 80 steps. A band that passes a resting place is split there. A top image that hasn't settled is then moved on its own, by BFGS. A hop is given up if its ends relax to other places, if over 0.12 eV/Å is left on its top image, or if an atom jumps over 2.2 Å between images. In a larger cell BFGS relaxes each form and saddle to 0.01 eV/Å or for 110 steps, with a saddle kept from moving along its unstable mode, or along its band if none is found. It counts as lost there if its fastest atom's distance to one of its 4 nearest neighbours changes by over 0.3 Å. Any band still running 120 minutes into the search is stopped, and so is any relaxation at 180 minutes. Fixed settings of the denser bands in PET-OMat: up to 12 hops that still have no saddle, and may decide the easiest path or the barrier that was asked for, get such bands from two starts, and keep the lower. Those have 7 to 35 images between their ends, whatever number the run has set, and springs of 5 eV/Å². FIRE moves them whole for up to 250 steps, and only then do their top images climb, by BFGS. They are given up 220 minutes into the search, and in this potential the search's other two limits on time are 180 minutes longer than usual. Within one search, any second potential only recalculates the energies, with no atom moved, and its figures aren't given here.", "The remaining notes are on the crystal's structure and ground state.", "The crystal comes out as a metal with its U, which suits insulators: a U favours moments, and an order of charges or orbitals that would open a gap can be missed."]}, "run_times": {"this_calculation": ["The learned potential PET-OMat, relaxations and nudged elastic bands for an interstitial's hops, then single points of the smaller cell in MACE-MPA-0 (73 atoms, at least 13 paths, minima and saddles relaxed again with 289 atoms): 4.0 h on 16 vCPUs (AMD EPYC)."]}}